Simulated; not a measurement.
{"formula": "MgSc2S4", "space_group": "Fd-3m", "property": "vacancy", "of": {"defect": "Sc vacancy", "charge": 0}, "method": {"name": "r²SCAN supercell, relaxed in a fixed cell", "program": "dft", "known_error": "In 25 pure metals the vacancy's energy was 0.3 eV from the measured one on average and up to 1.1 eV off, and five vacancies other than O's in compounds with a gap were 0.2 to 1.1 eV too low; no alloy or metallic compound was checked, and of magnetic compounds only two oxides, whose O vacancies were 0.3 and 0.9 eV too high."}, "notes": ["It is in a supercell of 70 atoms that repeats every 10.7 Å.", "In the compound the chemical potential of Sc is at most its element's, and wherever it is lower, the vacancy costs less by as much.", "Only the neutral defect was calculated, though in a crystal with a gap a charged one may cost less.", "The remaining notes are on the crystal's structure and ground state.", "The gap in r²SCAN is typically 20 to 30% too narrow, by our tests."], "structure": {"origin_choice": 2, "cell": {"a": 10.663}, "sites": [["Mg", "8a", 0.125, 0.125, 0.125], ["Sc", "16d", 0.5, 0.5, 0.5], ["S", "32e", 0.2577, 0.2577, 0.2577]], "relaxed_in": "r²SCAN", "starting_structure": "a measured one from the Crystallography Open Database"}, "values": {"formation_energy_with_its_atom_put_in_its_element_eV": 9.43, "the_same_with_no_atom_moved_eV": 10.2, "element_as": "hcp Sc (space group P6_3/mmc, ferromagnetic in r²SCAN, unlike the real metal; the moments lower that metal by about 40 meV per Sc atom)", "change_of_net_moment_muB": 1.0}, "ground_state": {"method": "r²SCAN", "program": "dft", "energy_above_hull_meV_per_atom": 0, "magnetic_order": "none"}, "notes_on_the_results": {"notes": ["Relaxing moves the nearest atoms: 6 S by between 1.32 Å inwards and 0.26 Å outwards. That counts only the distance from the site, and the whole move is up to 1.88 Å. The distances that shorten by 0.4 Å or more, to under 3.6 Å, are 1 S–S from 3.54 to 2.06 Å, 1 Mg–Mg from 4.62 to 3.26 Å, 1 Mg–S from 4.45 to 3.03 Å, 2 Mg–S from 4.45 to 3.18 Å and 1 S–S from 3.77 to 2.76 Å. One further Mg atom moves by 1.5 Å.", "The crystal's gap in r²SCAN is 1.99 eV, and the vacancy leaves 1.0 electrons in it, about 0.4 eV above the valence band, and 1.0 empty states in it, about 1.3 eV above the valence band. Further filled levels lie up to about 0.1 eV above the valence band.", "A learned potential (PET-OMat) gave DFT its first guess. It also pushed the atoms around this vacancy to look for other minima, and the lowest that it reached in that way led DFT to a higher form. Three further starting structures for DFT had a new bond between two of the vacancy's anions, or one anion moved into the empty site. One of the first kind gave the lowest form. Also relaxed: the same site from a starting structure with an anion in the empty site, 0.03 eV higher (its largest move is S's 1.93 Å, its shortest new contact is S–S at 2.06 Å and its highest filled level lies about 0.5 eV above the valence band); the same site from a pushed guess, 0.13 eV higher (its largest move is S's 0.94 Å and its shortest new contact is S–S at 2.04 Å); the same site from its first guess, 0.64 eV higher (its largest move is S's 0.07 Å)."]}, "run_times": {"this_property": ["The learned potential PET-OMat, relaxations of a supercell with a vacancy (69 atoms, 1 defect position): 50 s on 16 vCPUs (AMD EPYC).", "r²SCAN relaxation in a fixed cell, 11 runs (4 k-points): from 21 s (69 atoms, 4 steps) to 72 s (69 atoms, spin-polarised, 7 steps) on 16 vCPUs (AMD EPYC), summing to 8.2 min.", "r²SCAN single point, 17 runs (69 atoms, spin-polarised): from 23 s to 3.9 min (both of those: 4 k-points) on 16 vCPUs, summing to 16 min.", "r²SCAN single point, 2 runs (14 atoms): 6 s (20 k-points) and 10 s (135 k-points) on 4 vCPUs (AMD EPYC).", "Together these used 6.7 vCPU-hours.", "Its runs, timed or not, include those on the perfect crystal, but not any shared ones behind its element's energy."]}}